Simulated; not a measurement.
{"fragment": "Al(CH3)2Cl", "formula": "AlC2H6Cl", "covered_by": "CH3*, 8 in the cell, or 7.9 a nm²", "face": "RhAl(110)", "about": "Part of a network of reactions for the thermal atomic layer deposition of RhAl on itself. The slab was cut from the crystal at rev-vdW-DF2's lattice (a = 2.990 Å), and is 6.4 Å thick, with its lowest 50% of atoms held and Al and Rh outermost. In rev-vdW-DF2 it had the lowest surface energy of 8 endings of 5 low-index faces that aren't polar, each in its smallest cell, at chemical potentials midway between those of the film's equilibria with its two neighbouring solids. In rev-vdW-DF2's tests of this slab with Cl, CO and an adatom, a finer k-mesh than the energies' moved an energy of adsorption by up to 0.04 eV (2.3%), a wider cell (where the site was the same) by 0.009 eV (0.5%), and more held layers by 0.06 eV (3.7%), where the percentages are of those energies' mean size.", "method": "Plane-wave PAW DFT in our DFT code. rev-vdW-DF2 made the structures and vibrations, from starts that learned potentials proposed, and r²SCAN+rVV10, optB88-vdW and RPBE are single points on those structures. optB88-vdW is close kin to rev-vdW-DF2, so their agreement shows little. RPBE has no dispersion, so it binds large fragments too weakly, to the slab and to each other. A star marks what is adsorbed. Energies are electronic, with no zero-point energy unless they say so. PET-MAD ran with D3 dispersion. The slab is Al32Rh32, with its lowest 32 atoms held, in a cell of 1.01 nm² by 25 Å, with a dipole correction. Its k-mesh is 2×2 shifted for structures and 3×3 for energies, which are extrapolated from a Gaussian smearing of 0.2 eV. Each energy had a search for lower electronic states. rev-vdW-DF2's also tested for a magnet, and the other methods have spin only where it found one. In a bond or a structure the slab's atoms are marked (s) and the layer's (l), and z is from the slab's highest atom under the layer alone. Atoms count as bonded within 1.22 times the sum of their covalent radii plus 0.1 Å, and hollows of different stacking aren't told apart. Wavenumbers are with the slab held still, so by the reduced mass the stretch of a bond to one of its atoms is too low, by up to about half where that atom is much the lighter. The layer is held still too, so the stretch of a heavy atom's bond to one of its light atoms can be several times too low. The layer's copies are spectators, and whatever the equation names is added to them. Every structure has that same count, which stay whole on the slab but are arranged anew, and its energy is taken against the layer alone, as its own search arranged it, which needn't be the lowest way. What is added can squeeze the spectators into the rest of a small cell, which can cost more than on a wide face at this coverage. Only a metal atom that is added, bare or in a complex, may bond to spectators, and not if one of its ligands is their like. Any other bond to one counts as another species, and so as another step. Whether such a layer would form, or last at a process's temperature, isn't tested here.", "the_layer_alone_in_rev-vdW-DF2": {"copies_by_their_bonds": {"C to 1 Rh": 8}}, "known_errors": ["Against 9 binding energies of H, O and small molecules on Ru, Rh and Ir, derived from measurements, the mean absolute error was 0.33 eV (29% of the mean size) in rev-vdW-DF2, 0.49 (43%) in r²SCAN+rVV10, 0.33 (29%) in optB88-vdW and 0.29 (25%) in RPBE. In rev-vdW-DF2, all of them were too strong. RPBE's error is mostly that of NH₃ and two alkanes, which it binds too weakly or not at all. In rev-vdW-DF2, 7 differences between them of over 0.2 eV (0.61 on average) were 25% off, and 100% had the right sign. So rev-vdW-DF2 missed our pass mark (0.2 eV and 25%, with differences under 50% off and 85% right in sign). Trends between faces are barely tested. No measured case had a halogen, a precursor or a large ligand, or was on Mo or a compound.", "In all 26 whole reactions that were checked against tabulated enthalpies (of metal halides, carbonyls and RuO₄), all four methods put the way from the gaseous precursor to the film too far uphill, by a mean 1.6 to 1.9 eV a molecule (47% to 57% of the mean size). Their spread doesn't show this error, and how it's shared among the steps is unknown.", "That check is of clean faces. Among spectators only two values were checked, water's binding among O on Ru and CO's barrier to burning among O on Rh (with 0.44 of a layer, against the measured 0.5), and the mean absolute error was 0.18 eV (20% of the mean size) in rev-vdW-DF2, 0.33 (37%) in r²SCAN+rVV10, 0.18 (21%) in optB88-vdW and 0.27 (30%) in RPBE. These are too few for a pass.", "A lower arrangement may exist. A fragment that is no step's reactant has seldom had such a start.", "Of 161 random states and tops on covered faces, a search twice as long from another seed found one lower by over 0.1 eV for 29 (18%), by 1.12 eV at most, and only a higher one for 25. It found one for 1 of the 2 that had none.", "In 14 random cases with no spin in the narrower cells, VASP's r²SCAN+rVV10 gave the saddles' heights over their two ends within 0.008 eV of this program's on average (1.0% of their mean size), and 0.04 eV at worst."], "search": "The learned potential PET-MAD relaxed 56 starts, and then 48 changes to the lowest. The starts brought the free molecule down onto the layer or into a hole in it, or took its poses from the clean face, so a lower form may lie behind a barrier. Some were set aside, as it bonded to a spectator (23 starts). Another learned potential relaxed the lowest again. DFT relaxed 5 of the proposed structures.", "reaction": "Al(CH3)2Cl(g) → Al(CH3)2Cl*", "its_energy_eV": {"covered": {"rev-vdW-DF2": -0.59, "r²SCAN+rVV10": -0.73, "optB88-vdW": -0.71, "RPBE": 0.16, "range": "0.89 eV, 163% of their mean size (0.14 eV without RPBE)", "signs": "differ, but only by RPBE's"}, "clean": {"rev-vdW-DF2": -1.62, "r²SCAN+rVV10": -1.86, "optB88-vdW": -1.57, "RPBE": -0.56}}, "rise_from_the_clean_face_eV": {"rev-vdW-DF2": 1.03, "r²SCAN+rVV10": 1.13, "optB88-vdW": 0.86, "RPBE": 0.71, "range": "0.42 eV, 45% of their mean size (0.27 eV without RPBE)", "signs": "agree"}, "in_rev-vdW-DF2": {"bonded": "it lies clear of the slab", "bonded_on_the_clean_face": "Al to 2 Al and 2 Rh; C to 1 Rh; Cl to 1 Al", "bonds_to_the_slab_Å": "none, and the nearest contact is 4.61 Å", "own_bonds_Å": {"Al1–C2": 1.96, "Al1–C6": 1.96, "Al1–Cl10": 2.16}, "bader_charge_e": -0.01, "bader_charges_e": {"Al1": 2.27, "C2": -0.72, "C6": -0.72, "Cl10": -0.83}, "work_function_eV": {"the_layer_alone": 4.65, "with_it": 5.12}, "wavenumbers_cm-1": "18 33 42 72 104 120 138 155 159 162 180 410 573 580 618 673 692 718 1183 1186 1398 1400 1403 1408 2926 2928 2992 2994 3005 3009", "to_the_nearest_spectators_Å": ["H4–H(l) 2.43", "H8–H(l) 2.47", "H3–H(l) 2.49"], "structure_Å": "Al1 0.00 0.00 4.79; C2 0.60 1.83 5.13; H3 0.03 2.59 4.57; H4 1.67 1.97 4.91; H5 0.46 2.07 6.20; C6 1.04 -1.61 5.19; H7 2.09 -1.53 4.87; H8 0.61 -2.51 4.73; H9 1.05 -1.78 6.28; Cl10 -2.15 -0.26 4.87; H(l) 2.04 2.42 2.55; H(l) 0.21 -2.75 2.31; H(l) -0.90 3.20 2.34"}, "notes": ["Al(CH3)2Cl* is bound differently on the clean face (Al to 2 Al and 2 Rh; C to 1 Rh; Cl to 1 Al), so the two faces' values are of unlike states."], "run_times": ["a search for a fragment's layers with the learned potential PET-MAD (120 atoms): 3,419 s on 16 vCPUs (AMD EPYC).", "anneals by molecular dynamics, and relaxations with a learned potential, and not DFT (96 atoms): 130 s on one shared H100.", "relaxations with a learned potential, and not DFT, 2 runs (96 to 106 atoms): 2 s each on one shared H100.", "rev-vdW-DF2 relaxation of a slab in our DFT code, 9 runs (96 to 106 atoms): 76 to 135 s each on 16 vCPUs (AMD EPYC, Intel Xeon).", "rev-vdW-DF2 single point on a slab in our DFT code, with a search for lower electronic states, 4 runs (96 to 106 atoms): 20 to 415 s each on 16 vCPUs (AMD EPYC, Intel Xeon).", "a search for a fragment's poses with the learned potential PET-MAD (74 atoms): 613 s on 16 vCPUs (AMD EPYC).", "a search for a fragment's poses among spectators with the learned potential PET-MAD (106 atoms): 646 s on 16 vCPUs (AMD EPYC).", "r²SCAN+rVV10 single point on a slab in our DFT code, with a search for lower electronic states, 2 runs (96 to 106 atoms): 127 to 149 s each on 16 vCPUs (Intel Xeon).", "optB88-vdW single point on a slab in our DFT code, with a search for lower electronic states, 2 runs (96 to 106 atoms): 33 to 78 s each on 16 vCPUs (AMD EPYC, Intel Xeon).", "RPBE single point on a slab in our DFT code, with a search for lower electronic states, 2 runs (96 to 106 atoms): 24 to 44 s each on 16 vCPUs (AMD EPYC, Intel Xeon).", "rev-vdW-DF2 force constants of an adsorbate by finite differences in our DFT code, 2 runs (106 atoms): 302 to 381 s each on 16 vCPUs (AMD EPYC)."]}